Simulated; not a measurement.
{"formula": "BN", "space_group": "F-43m", "property": "a dopant's or impurity's charge states, levels and formation energy", "of": {"defect": "interstitial C"}, "series": ["Guests between the atoms in BN (F-43m)", "C between the atoms in different crystals"], "results": {"r²SCAN": {"method": {"name": "r²SCAN supercell at one k-point, searched from several starting structures in PBEsol, with more supplied afterwards, corrected for its size, and set against HSE06's band edges, with the energies of the states that are stable or nearly so from a larger supercell of 280 atoms", "program": "VASP 6.6.1 for the supercells and the alignment of the band edges, and our DFT code for the host's permittivities, gap in HSE06 and competing phases, with our own scripts for the search, the relaxations and the size correction", "known_error": "As it's run here, against 10 measured levels of interstitials (all in Si or Ge), this method was 0.08 eV off on average, or 7% of the gap (18% at worst), where guessing mid-gap is 27% off. Any that it didn't find in the gap (2) count as at its edge. That passed our mark. The tests of the method as it's run here weren't blind: the calculation, and our rules for which values count, were refined after results on those cases had been seen, though nothing was fitted to them. Formation energies were checked only for 8 interstitial 3d metals in Si, and were 0.43 eV (16%) from measured ones on average, and mostly too low.", "formation_energies": "They are VASP's, all lowered by 0.10 eV, which is our DFT code's difference from it on single points at a charge of 0, each with its own elements. That is because VASP's PAW files here are lighter."}, "values": {"host_band_gap_in_HSE06_eV": 5.79, "stable_charges": [2, 1, 0, -1, -2], "transition_levels": [{"charges": "+2/+1", "above_valence_band_eV": 1.07, "below_conduction_band_eV": 4.71}, {"charges": "+1/0", "above_valence_band_eV": 2.64, "below_conduction_band_eV": 3.15}, {"charges": "0/-1", "above_valence_band_eV": 4.02, "below_conduction_band_eV": 1.77}, {"charges": "-1/-2", "above_valence_band_eV": 4.28, "below_conduction_band_eV": 1.51}], "formation_energy_with_fermi_level_at_valence_band_top_eV": {"+2": 7.17, "+1": 8.25, "0": 10.88, "-1": 14.9, "-2": 19.18}, "formation_energy_with_fermi_level_in_mid_gap_eV": 10.88, "growth_for_these_energies": {"favours_the_defect": "most", "chemical_potentials_from_elements_at_0_K_eV": {"C": 0.0}, "in_equilibrium_with": ["elemental C"]}, "unpaired_electrons": {"+2": 0, "+1": 1, "0": 0, "-1": 1, "-2": 0}, "capture_of_a_carrier": {"charge_before": 1, "captures": "electron", "zero_phonon_line_eV": 3.15, "relaxation_energy_eV": 0.59, "mean_phonon_energy_meV": 140, "huang_rhys_factor": 4.2, "classical_barrier_to_nonradiative_capture_eV": 2.77, "emission_peak_if_radiative_eV": 2.56, "emission_width_at_300_K_eV": 0.68}}, "bader_charges": {"method": "Bader's partition of r²SCAN's density in our DFT code, on VASP's structures and spins, in units of e. They are usually much smaller than formal charges.", "by_the_cell's_charge": {"+2": {"guest": 0.36, "nearest_neighbours": [{"element": "B", "count": 1, "mean_charge": 2.28, "in_the_perfect_crystal": 2.26}, {"element": "N", "count": 2, "mean_charge": -1.76, "in_the_perfect_crystal": -2.26}]}, "+1": {"guest": -0.17, "nearest_neighbours": [{"element": "N", "count": 1, "mean_charge": -1.68, "in_the_perfect_crystal": -2.26}]}, "0": {"guest": -0.46, "nearest_neighbours": [{"element": "B", "count": 2, "mean_charge": 2.21, "in_the_perfect_crystal": 2.26}, {"element": "N", "count": 1, "mean_charge": -2.01, "in_the_perfect_crystal": -2.26}]}, "−1": {"guest": -2.59, "nearest_neighbours": [{"element": "B", "count": 4, "mean_charge": 2.17, "in_the_perfect_crystal": 2.26}]}, "−2": {"guest": -2.65, "nearest_neighbours": [{"element": "B", "count": 4, "mean_charge": 2.17, "in_the_perfect_crystal": 2.26}]}}}, "second_code": {"method": "Our DFT code repeated the stable states in r²SCAN as single points on VASP's structures and spins, with its own PAW files and its own energies of the elements. It then searched each for a lower electronic state, with the spin free and the atoms held. The structures, the band edges, any change in a larger supercell and any hydrogen-like estimate are taken from the first calculation, so those aren't checked.", "levels_above_valence_band": {"(+2/+1)": {"VASP_eV": 1.07, "dft_eV": 1.07, "difference_as_percent_of_the_gap": -0.1}, "(+1/0)": {"VASP_eV": 2.64, "dft_eV": 2.63, "difference_as_percent_of_the_gap": 0.0}, "(0/−1)": {"VASP_eV": 4.02, "dft_eV": 4.0, "difference_as_percent_of_the_gap": -0.3}, "(−1/−2)": {"VASP_eV": 4.28, "dft_eV": 4.28, "difference_as_percent_of_the_gap": 0.0}}, "formation_energy_from_the_elements_in_mid_gap": {"VASP_eV": 10.99, "dft_eV": 10.88, "difference_as_percent": -0.9}, "search_by_charge": {"+2": "It found no state more than 0.05 eV lower.", "+1": "It found no state more than 0.05 eV lower.", "0": "It found no state more than 0.05 eV lower.", "−1": "It found no state more than 0.05 eV lower.", "−2": "It found no state more than 0.05 eV lower."}}, "g0w0": {"method": "Our DFT code ran G₀W₀ from r²SCAN, without spin–orbit coupling, on the host's own cell, with a k-mesh of 6×6×6, and on the defect's closed shells, with the supercell's 128 sites and one k-point. A closed shell's quasiparticle gives the level with the atoms held, and our own code corrects that for the cell's size, taking its charge as a point. VASP's energy of the relaxation that follows is added where an electron leaves, and subtracted where one arrives. A level that takes several electrons at once is the mean of its steps. These levels weren't converged in the cell's size or checked against measurements, and a d or f level can depend strongly on the functional from which G₀W₀ starts.", "host's_gap_eV": 6.64, "levels": {"(+2/+1)": {"r²SCAN's_level_as_percent_of_HSE06's_gap": 19, "G₀W₀'s_level_above_its_valence_band_eV": 1.43, "as_percent_of_its_gap": 22, "steps": [{"from_charge": 2, "to_charge": 1, "G₀W₀'s_level_with_the_atoms_held_eV": 2.48, "r²SCAN's_relaxation_energy_eV": 1.02, "change_in_a_larger_supercell_eV": -0.03}]}, "(+1/0)": {"r²SCAN's_level_as_percent_of_HSE06's_gap": 46, "G₀W₀'s_level_above_its_valence_band_eV": 2.96, "as_percent_of_its_gap": 45, "steps": [{"from_charge": 0, "to_charge": 1, "G₀W₀'s_level_with_the_atoms_held_eV": 2.36, "r²SCAN's_relaxation_energy_eV": 0.65, "change_in_a_larger_supercell_eV": -0.06}]}, "(0/−1)": {"r²SCAN's_level_as_percent_of_HSE06's_gap": 69, "G₀W₀'s_level_above_its_valence_band_eV": 4.41, "as_percent_of_its_gap": 66, "steps": [{"from_charge": 0, "to_charge": -1, "G₀W₀'s_level_with_the_atoms_held_eV": 5.36, "r²SCAN's_relaxation_energy_eV": 0.9, "change_in_a_larger_supercell_eV": -0.06}]}, "(−1/−2)": {"r²SCAN's_level_as_percent_of_HSE06's_gap": 74, "G₀W₀'s_level_above_its_valence_band_eV": 4.64, "as_percent_of_its_gap": 70, "steps": [{"from_charge": -2, "to_charge": -1, "G₀W₀'s_level_with_the_atoms_held_eV": 3.93, "r²SCAN's_relaxation_energy_eV": 0.72, "change_in_a_larger_supercell_eV": -0.01}]}}}}, "HSE06": {"method": {"name": "HSE06 supercell at one k-point, with the atoms relaxed from where r²SCAN left them after a search in PBEsol, and from the structures that were supplied afterwards, and corrected for its size, with r²SCAN's changes of energy in a larger supercell of 280 atoms", "program": "Our DFT code, after the semilocal runs in VASP 6.6.1, with our own scripts for the search, the relaxations and the size correction", "known_error": "As it's run here, against 9 measured levels of interstitials (all in Si or Ge), this method was 0.13 eV off on average, or 12% of the gap (28% at worst), where guessing mid-gap is 26% off. Any that it didn't find in the gap (2) count as at its edge. That missed our pass mark, since it lacked over a fifth of the levels. It gave no value for 1 more. The tests of the method as it's run here weren't blind: the calculation, and our rules for which values count, were refined after results on those cases had been seen, though nothing was fitted to them."}, "values": {"host_band_gap_eV": 5.79, "stable_charges": [2, 1, 0, -1, -2], "transition_levels": [{"charges": "+2/+1", "above_valence_band_eV": 1.07, "below_conduction_band_eV": 4.72}, {"charges": "+1/0", "above_valence_band_eV": 2.39, "below_conduction_band_eV": 3.4}, {"charges": "0/-1", "above_valence_band_eV": 3.9, "below_conduction_band_eV": 1.89}, {"charges": "-1/-2", "above_valence_band_eV": 4.12, "below_conduction_band_eV": 1.67}], "capture_of_a_carrier": {"charge_before": 1, "captures": "electron", "zero_phonon_line_eV": 3.4, "relaxation_energy_eV": 0.63, "mean_phonon_energy_meV": 144, "huang_rhys_factor": 4.4, "classical_barrier_to_nonradiative_capture_eV": 3.05, "emission_peak_if_radiative_eV": 2.77, "emission_width_at_300_K_eV": 0.71}}}, "DD-RSH-CAM": {"method": {"name": "DD-RSH-CAM supercell at one k-point, with the atoms relaxed from where r²SCAN left them after a search in PBEsol, and from the structures that were supplied afterwards, and corrected for its size, with r²SCAN's changes of energy in a larger supercell of 280 atoms", "program": "Our DFT code, after the semilocal runs in VASP 6.6.1, with our own scripts for the search, the relaxations and the size correction", "known_error": "As it's run here, against 9 measured levels of interstitials (all in Si or Ge), this method was 0.23 eV off on average, or 20% of the gap (54% at worst), and mostly too high, where guessing mid-gap is 26% off. Any that it didn't find in the gap (2) count as at its edge. That missed our pass mark, since it lacked over a fifth of the levels. It gave no value for 1 more. The tests of the method as it's run here weren't blind: the calculation, and our rules for which values count, were refined after results on those cases had been seen, though nothing was fitted to them."}, "values": {"host_band_gap_eV": 6.54, "stable_charges": [2, 1, 0, -1, -2], "transition_levels": [{"charges": "+2/+1", "above_valence_band_eV": 1.52, "below_conduction_band_eV": 5.03}, {"charges": "+1/0", "above_valence_band_eV": 2.94, "below_conduction_band_eV": 3.6}, {"charges": "0/-1", "above_valence_band_eV": 4.35, "below_conduction_band_eV": 2.19}, {"charges": "-1/-2", "above_valence_band_eV": 4.61, "below_conduction_band_eV": 1.93}], "capture_of_a_carrier": {"charge_before": 1, "captures": "electron", "zero_phonon_line_eV": 3.6, "relaxation_energy_eV": 0.63, "mean_phonon_energy_meV": 148, "huang_rhys_factor": 4.2, "classical_barrier_to_nonradiative_capture_eV": 3.51, "emission_peak_if_radiative_eV": 2.97, "emission_width_at_300_K_eV": 0.72}}}}, "agreement": "The functionals r²SCAN, HSE06 and DD-RSH-CAM agree that this defect can turn positive (a donor level) or negative (an acceptor level), and that it is stable at a charge of +2, +1, 0, −1 and −2. A level counts here however deep it is, and needn't dope the crystal. Of the levels that can be compared, (+2/+1) differs most: r²SCAN, HSE06 and DD-RSH-CAM put it 18%, 18% and 23% of the way up their gaps, and differ by 5% of the gap. These results aren't independent: they share the structures that were supplied, the hybrids otherwise start from r²SCAN's structures and spins, or from each other's, and try no other charge, and r²SCAN takes HSE06's band edges.", "formation_energy_from_the_elements_in_mid_gap": {"about": "The guest comes from its element at 0 K, and any atom that it replaces returns to its own, so no compound limits their chemical potentials. The Fermi level is in the middle of HSE06's gap, and each method has its own lowest charge there. The elements have r²SCAN's structures and magnetic orders in each method, but for weak moments and moves worth under 0.05 eV, and any change that r²SCAN found in a larger supercell is added in each. Unless it's noted otherwise, the r²SCAN and rev-vdW-DF2 values are VASP's, shifted by our DFT code's difference from it on single points in r²SCAN. The HSE06 value comes from the same code and supercells as its levels, with no dispersion forces. The rev-vdW-DF2 value comes from single points in VASP on r²SCAN's structures and spins, at each charge within 0.5 eV of the lowest in r²SCAN. HSE06's and rev-vdW-DF2's formation energies haven't been checked against measurements.", "r²SCAN": {"program": "VASP, shifted towards our DFT code", "charge": 0, "energy_eV": 10.88}, "HSE06": {"program": "our DFT code", "charge": 0, "energy_eV": 10.73, "by_charge_with_fermi_level_at_valence_band_top_eV": {"+2": 7.26, "+1": 8.34, "0": 10.73, "−1": 14.62, "−2": 18.74}}, "rev-vdW-DF2": {"program": "VASP, shifted towards our DFT code", "charge": 0, "energy_eV": 10.54}, "agreement": {"on_the_sign": "they agree", "spread_eV": 0.34, "spread_as_percent_of_the_mean_size": 3}}, "explaining_quantities": {"about": "These are for the first supercell, and the charges that came out stable, except those whose energy is only an estimate. Each functional relaxes from the last one's structure, and stops once it's predicted to gain under 8 meV more (16 in r²SCAN, after its first step), so distances may be a few hundredths of an Å off its own minimum, or still the last one's. One k-point can split bonds that should be equal, by as much as 6% for a soft centre in a narrow gap, and so a splitting of that size doesn't show a real distortion. A guest's move off its site may be false too. Orbitals are Kohn–Sham ones at the supercell's one k-point, which misses the band edges, and count from that functional's own valence-band top with no correction for the cell's charge, so they aren't transition levels. The nearest atoms needn't all be bonded.", "host_band_edges_on_r²SCAN's_structure_with_the_mean_potentials_aligned": {"r²SCAN": {"valence_band_top_eV": 0.0, "conduction_band_bottom_eV": 4.98}, "HSE06": {"valence_band_top_eV": -0.7, "conduction_band_bottom_eV": 5.09}}, "host_static_permittivity_in_r²SCAN_principal_values": [6.9, 6.9, 6.9], "r²SCAN": {"moments_and_shares": "within VASP's atomic spheres", "by_charge": {"+2": {"nearest_atoms_Å": {"N": [1.35, 1.35, 2.19], "B": [1.37]}, "largest_move_of_a_host_atom_Å": 0.74, "the_cell's_moment_μB": 0, "highest_filled_orbital": {"eV": -0.31, "percent_on_the_guest": 0}, "lowest_empty_orbital": {"eV": 1.92, "percent_on_the_guest": 51}}, "+1": {"nearest_atoms_Å": {"N": [1.23], "B": [1.51, 1.51, 2.21]}, "largest_move_of_a_host_atom_Å": 0.64, "the_cell's_moment_μB": 1, "moment_on_the_guest_μB": 0.06, "highest_filled_orbital": {"eV": 0.37, "percent_on_the_guest": 13}, "lowest_empty_orbital": {"eV": 2.31, "percent_on_the_guest": 10}}, "0": {"nearest_atoms_Å": {"N": [1.26], "B": [1.47, 1.47, 2.18]}, "largest_move_of_a_host_atom_Å": 0.65, "the_cell's_moment_μB": 0, "highest_filled_orbital": {"eV": 2.27, "percent_on_the_guest": 13}, "lowest_empty_orbital": {"eV": 3.6, "percent_on_the_guest": 50}}, "-1": {"nearest_atoms_Å": {"B": [1.56, 1.57, 1.57, 1.58]}, "largest_move_of_a_host_atom_Å": 2.64, "the_cell's_moment_μB": 1, "moment_on_the_guest_μB": 0.0, "highest_filled_orbital": {"eV": 2.0, "percent_on_the_guest": 1}, "lowest_empty_orbital": {"eV": 2.92, "percent_on_the_guest": 0}}, "-2": {"nearest_atoms_Å": {"B": [1.55, 1.55, 1.55, 1.56]}, "largest_move_of_a_host_atom_Å": 2.95, "the_cell's_moment_μB": 0, "highest_filled_orbital": {"eV": 2.85, "percent_on_the_guest": 0}, "lowest_empty_orbital": {"eV": 5.86, "percent_on_the_guest": 0}}}}, "HSE06": {"moments_and_shares": "Hirshfeld's and Voronoi's, in our DFT code", "by_charge": {"+2": {"nearest_atoms_Å": {"N": [1.34, 1.34, 2.2], "B": [1.38]}, "largest_move_of_a_host_atom_Å": 0.74, "the_cell's_moment_μB": 0, "highest_filled_orbital": {"eV": -0.34, "percent_on_the_guest": 0}, "lowest_empty_orbital": {"eV": 2.83, "percent_on_the_guest": 47}}, "+1": {"nearest_atoms_Å": {"N": [1.22], "B": [1.52, 1.52, 2.21]}, "largest_move_of_a_host_atom_Å": 0.64, "the_cell's_moment_μB": 1, "moment_on_the_guest_μB": 0.13, "highest_filled_orbital": {"eV": 0.31, "percent_on_the_guest": 14}, "lowest_empty_orbital": {"eV": 3.24, "percent_on_the_guest": 11}}, "0": {"nearest_atoms_Å": {"N": [1.25], "B": [1.48, 1.48, 2.19]}, "largest_move_of_a_host_atom_Å": 0.65, "the_cell's_moment_μB": 0, "highest_filled_orbital": {"eV": 2.16, "percent_on_the_guest": 15}, "lowest_empty_orbital": {"eV": 4.67, "percent_on_the_guest": 49}}, "-1": {"nearest_atoms_Å": {"B": [1.57, 1.57, 1.57, 1.58]}, "largest_move_of_a_host_atom_Å": 2.63, "the_cell's_moment_μB": 1, "moment_on_the_guest_μB": 0.01, "highest_filled_orbital": {"eV": 1.9, "percent_on_the_guest": 1}, "lowest_empty_orbital": {"eV": 4.02, "percent_on_the_guest": 0}}, "-2": {"nearest_atoms_Å": {"B": [1.55, 1.55, 1.56, 1.56]}, "largest_move_of_a_host_atom_Å": 2.95, "the_cell's_moment_μB": 0, "highest_filled_orbital": {"eV": 2.76, "percent_on_the_guest": 0}, "lowest_empty_orbital": {"eV": 6.69, "percent_on_the_guest": 0}}}}, "DD-RSH-CAM": {"moments_and_shares": "Hirshfeld's and Voronoi's, in our DFT code", "by_charge": {"+2": {"nearest_atoms_Å": {"N": [1.34, 1.34, 2.2], "B": [1.38]}, "largest_move_of_a_host_atom_Å": 0.73, "the_cell's_moment_μB": 0, "highest_filled_orbital": {"eV": -0.36, "percent_on_the_guest": 0}, "lowest_empty_orbital": {"eV": 3.77, "percent_on_the_guest": 47}}, "+1": {"nearest_atoms_Å": {"N": [1.22], "B": [1.52, 1.52, 2.21]}, "largest_move_of_a_host_atom_Å": 0.64, "the_cell's_moment_μB": 1, "moment_on_the_guest_μB": 0.12, "highest_filled_orbital": {"eV": 0.18, "percent_on_the_guest": 15}, "lowest_empty_orbital": {"eV": 4.29, "percent_on_the_guest": 11}}, "0": {"nearest_atoms_Å": {"N": [1.25], "B": [1.48, 1.48, 2.18]}, "largest_move_of_a_host_atom_Å": 0.65, "the_cell's_moment_μB": 0, "highest_filled_orbital": {"eV": 2.2, "percent_on_the_guest": 14}, "lowest_empty_orbital": {"eV": 5.56, "percent_on_the_guest": 50}}, "-1": {"nearest_atoms_Å": {"B": [1.57, 1.57, 1.58, 1.59]}, "largest_move_of_a_host_atom_Å": 2.63, "the_cell's_moment_μB": 1, "moment_on_the_guest_μB": 0.01, "highest_filled_orbital": {"eV": 2.02, "percent_on_the_guest": 1}, "lowest_empty_orbital": {"eV": 5.01, "percent_on_the_guest": 1}}, "-2": {"nearest_atoms_Å": {"B": [1.56, 1.56, 1.56, 1.56]}, "largest_move_of_a_host_atom_Å": 2.96, "the_cell's_moment_μB": 0, "highest_filled_orbital": {"eV": 2.7, "percent_on_the_guest": 0}, "lowest_empty_orbital": {"eV": 7.48, "percent_on_the_guest": 0}}}}}, "structure": {"host": {"relaxed_in": "r²SCAN", "relaxed_by": "our DFT code", "cell": {"a": 3.61}, "sites": [["B", "4a", 0, 0, 0], ["N", "4c", 0.25, 0.25, 0.25]], "starting_structure": "a measured one from the Crystallography Open Database"}, "defect_in_r²SCAN": {"supercell_vectors_Å": [[-7.219, 0.0, 7.219], [0.0, 7.219, 7.219], [-7.219, 7.219, 0.0]], "the_16_nearest_atoms_from_the_guest_by_charge_Å": {"+2": [["N", 0.9, 0.47, 0.88], ["N", -0.89, 0.46, -0.91], ["B", -0.02, -1.37, 0.01], ["N", 0.95, -1.72, -0.96], ["N", -0.98, -1.74, 0.97], ["B", -0.05, 1.29, 1.86], ["B", 1.86, 1.29, -0.05], ["B", -1.87, 1.28, 0.05], ["B", 0.04, 1.29, -1.87], ["N", -0.93, 2.14, 0.92], ["N", 0.92, 2.14, -0.93], ["B", 1.81, -0.65, 1.81], ["B", 1.81, -0.64, -1.82], ["B", -1.82, -0.65, 1.81], ["B", -1.82, -0.66, -1.82], ["N", -0.9, 0.27, 2.68]], "+1": [["N", 0.0, 0.0, -1.23], ["B", -1.0, 1.0, 0.52], ["B", 1.0, -1.0, 0.52], ["B", -0.99, -0.99, -1.7], ["B", 0.99, 0.99, -1.7], ["N", 0.0, -1.86, 1.29], ["N", 0.0, 1.86, 1.29], ["N", -1.86, 0.0, 1.29], ["N", 1.86, 0.0, 1.29], ["B", -0.92, -0.92, 2.17], ["B", 0.92, 0.92, 2.17], ["N", -1.78, -1.78, -0.6], ["N", 1.78, 1.78, -0.61], ["N", -1.79, 1.79, -0.57], ["N", 1.79, -1.79, -0.57], ["B", 0.89, 2.71, 0.32]], "0": [["N", -0.01, 0.02, -1.26], ["B", 1.03, -0.92, 0.5], ["B", -1.03, 0.93, 0.51], ["B", -0.99, -0.91, -1.72], ["B", 0.99, 0.92, -1.73], ["N", 0.0, -1.83, 1.26], ["N", 0.0, 1.84, 1.26], ["N", 1.9, 0.01, 1.29], ["N", -1.9, -0.01, 1.3], ["B", -0.93, -0.91, 2.15], ["B", 0.93, 0.92, 2.15], ["N", -1.79, -1.76, -0.63], ["N", 1.8, -1.77, -0.59], ["N", -1.8, 1.77, -0.59], ["N", 1.79, 1.77, -0.63], ["B", -0.89, -2.68, 0.29]], "-1": [["B", 0.92, -0.86, 0.92], ["B", -0.89, 0.91, 0.91], ["B", 0.92, 0.93, -0.87], ["B", -0.78, -0.84, -1.08], ["N", 1.84, -1.77, 0.02], ["N", -1.79, 1.85, 0.02], ["N", 1.85, 0.05, -1.8], ["N", 0.03, 1.86, -1.8], ["N", -1.78, -1.77, -0.62], ["N", -1.78, -1.76, 0.65], ["N", -1.78, 0.08, -1.88], ["N", 1.84, 0.05, 1.83], ["N", 0.03, 1.85, 1.82], ["N", 0.1, -1.77, -1.9], ["N", 1.84, 1.86, 0.01], ["N", 0.1, -1.77, 1.94]], "-2": [["B", 0.88, 0.9, -0.9], ["B", 0.88, -0.9, 0.9], ["B", -0.87, -0.91, -0.91], ["B", -0.87, 0.91, 0.91], ["N", 1.8, 0.0, -1.82], ["N", 1.8, 1.82, 0.0], ["N", 1.8, -1.82, 0.0], ["N", -1.74, 1.89, 0.0], ["N", 1.8, 0.0, 1.83], ["N", -1.74, -0.01, 1.89], ["N", -1.74, 0.01, -1.89], ["N", -1.74, -1.89, 0.01], ["N", 0.0, 1.83, -1.83], ["N", 0.0, -1.83, 1.83], ["N", 0.0, -1.83, -1.83], ["N", 0.0, 1.83, 1.83]]}}}, "notes": {"on all the methods": ["Charges from +4 to −2 were calculated, in a supercell of 128 atoms whose images lie 10.2 Å apart. There, at one mean-value k-point, away from Γ, VASP relaxed 103 defect structures with PBEsol, and then, with r²SCAN, the best at each charge that the defect held. A relaxation stops, often at its first step in the second functional, once it is predicted to gain under 4 meV more in the first or 8 meV in the second (16 after its first step), and that gain is counted. One that runs out of steps may have up to 50 meV left. The size correction (after Kumagai and Oba) uses a static permittivity of 6.9. Of the structures in PBEsol, 60 began from random places, at charges of +2, +1, 0, −1 and −2. Where PBEsol left other forms near the best there, the lowest few were relaxed in r²SCAN too. Last, nine in PBEsol began from the best structure of a nearby charge. That stage found no clearly lower state that is counted. After all that, two more structures were supplied, since other runs of ours suggested a lower state or a further stable charge. At −2 there was one that we had reached by relaxations, at this charge or others, from a starting structure with the guest in a host atom's place and that atom beside it. At −1 there was one that we had reached by relaxations, at this charge or others, from a structure that our searches by DFT had found for another guest in this crystal. Each was relaxed in r²SCAN in the first supercell and, if it was sound there, in the larger one, which decides. That lowered r²SCAN's own state by 0.15 eV at −1 and 1.56 eV at −2. Each form that we had reached so was also tried in PBEsol at any nearby charge where it seemed promising, and only the best were supplied.", "But for what was supplied, only its likeliest places and some random ones were calculated, so a lower one may have been missed.", "A guest that takes a host atom's site, and leaves that atom between the others, can count as this defect too, but the search often misses such forms. The values aren't compared with those of the two as separate defects, which may cost less.", "At a charge of −1 and −2 it has in effect taken one N's site in the first supercell, so the atom without a site is the host's.", "Only the nearest neighbours are listed, so longer bonds may be left out.", "Every value leaves out spin–orbit coupling, which in r²SCAN hardly changes the host's gap.", "The host was relaxed with its symmetry kept. On a coarser k-mesh that both codes took, VASP's gap with the supercell's PAW files differs from our DFT code's in HSE06 by −0.008 eV (−0.1%), and in DD-RSH-CAM by −0.005 eV (−0.1%).", "DD-RSH-CAM's share of exact exchange comes from the electronic permittivity in r²SCAN, and wasn't made self-consistent. Fitted to the screening in the random-phase approximation on r²SCAN's bands, its inverse range is 1.65 Å⁻¹.", "The search can still miss a lower structure. In 91 settled defects of a random sample, twelve further random starting structures at each charge that they held lowered the least energy at some Fermi level by over 0.1 eV in 11, in r²SCAN's first supercell. The median of those falls was 0.4 eV (17% of the gap), and the largest 1.9 eV. Counting unstable charges too, 27 of 424 states fell by over 0.1 eV. This record's values include no such further random structures.", "To scale any error here, 0.1 eV is 1.7% of this crystal's gap in HSE06. The tests and other runs of ours that the methods' notes cite mostly used earlier builds of the programs."], "on r²SCAN": ["Aligned by the mean electrostatic potential, HSE06's valence-band top lies 0.70 eV below r²SCAN's, and its conduction-band bottom 0.11 eV above r²SCAN's, whose gap is 4.98 eV with the supercell's settings. Unless it is said below, a deep level stays put while those edges move, so its depth changes by that edge's shift.", "With r²SCAN, VASP also relaxed the states that are stable or nearly so in a larger supercell, of 280 atoms whose images lie 13.0 Å apart, and corrected them likewise. That changed their energies by −0.14 eV at +2, −0.17 eV at +1, −0.23 eV at 0, −0.28 eV at −1 and −0.30 eV at −2. The results include those changes, while the structures and the relaxation that follows a capture are the first cell's. Any other charge takes the change of the nearest one that was repeated. Counting from the valence-band top, the first cell alone gave (+2/+1) at 1.11 eV; (+1/0) at 2.69 eV; (0/−1) at 4.07 eV; (−1/−2) at 4.29 eV. A still larger cell might move the formation energy by up to as much again, either way.", "At a charge of +2, it has 2 N at 1.35 Å and 1 B at 1.37 Å, and one B atom has moved 0.7 Å away from it. At a charge of +1, with one unpaired electron and 52% of the atoms' spin on one N, it has 1 N at 1.23 Å. At a charge of 0, it has 1 N at 1.26 Å and 2 B at 1.47 Å. At a charge of −1, with one unpaired electron and 71% of the atoms' spin on two N, it has 4 B at 1.57 Å, and one N atom has moved 2.6 Å away from it, and two N have formed a bond of 1.27 Å. At a charge of −2, it has 4 B at 1.55 Å, and one N atom has moved 2.9 Å away from it, and two N have formed a bond of 1.31 Å.", "At a charge of +1 the defect can capture an electron from the conduction-band bottom, which frees 3.15 eV. The atoms then move, by 0.7 amu^½ Å in mass-weighted distance, and give 0.59 eV to phonons, so the emission peaks at 2.56 eV. Of that relaxation, 0.18 eV is the correction for the cell's size, mostly for the ions' polarisation beyond it. The motion and its forces are only those within the cell. By the forces that set off that motion, the phonons' mean energy is 140 meV, and so the Huang–Rhys factor is 4.2. That makes the band 0.68 eV wide at half its height in the cold, and 0.68 eV at 300 K. The two states' parabolas cross 2.8 eV up, which is the classical barrier to capture without light. Any error in HSE06's gap passes into these energies. Stiff modes rule the phonons' mean energy, so the Huang–Rhys factor is a lower bound. In our tests of an earlier version of this method in GaN, emission peaks were 0.15 to 0.9 eV too low, or 4 to 26% of its gap.", "With the Fermi level at the valence-band top, the formation energy is 9.02 eV at a charge of +4 and 9.01 eV at +3. By these runs those charges are never stable, and in a larger cell the defect may not keep them.", "HSE06 often makes so wide a gap too narrow, by a few tenths of an eV or, in the widest, by over 2 eV, so levels may lie further from one edge or both than is given, and one just inside the true gap may be missed. The edges' error also passes into the formation energies of charged states, and of those with a shallow or localised carrier.", "The chemical potentials rest on energies at 0 K in r²SCAN, by our DFT code, of the elements, the host and any competing phases, each relaxed within its symmetry and searched for lower magnetic states in small cells. Those phases were picked from lists of known and predicted crystals by earlier calculations and learned potentials' estimates, so one may have been missed. Unmeasured cells that seem to be only the host with a little of the guest weren't counted."], "on HSE06": ["Our DFT code then relaxed the perfect cell and nine of the defect's structures in HSE06, on the same lattice. The perfect cell's atoms hardly moved. The valence-band top is the perfect cell's highest level, moved by HSE06's step from its k-point to the true top, and the gap of 5.8 eV is HSE06's by our DFT code.", "At each structure's end our DFT code searched for a lower electronic state, with the net spin free. The atoms were held in that search, so it can miss a state that is lower only once they have moved. For the states that count it found none more than 0.03 eV lower.", "Last, this hybrid relaxed the defect straight from each supplied structure. At −1 and −2 that gave the state that counts, whose gain on relaxing is from there.", "With r²SCAN, VASP also relaxed the states that are stable or nearly so in a larger supercell, of 280 atoms whose images lie 13.0 Å apart, and corrected them likewise. That changed their energies by −0.14 eV at +2, −0.17 eV at +1, −0.23 eV at 0, −0.28 eV at −1 and −0.30 eV at −2. HSE06 wasn't run in that cell, and its energies at those charges are given the same changes. Any other charge takes the change of the nearest one that was repeated.", "As the Fermi level rises through the gap, the defect's charge goes from +2 to +1, then 0, then −1, then −2. (+2/+1) lies 1.07 eV above the valence-band top and 4.72 eV below the conduction-band bottom. (+1/0) lies 2.39 eV above the valence-band top and 3.40 eV below the conduction-band bottom. (0/−1) lies 3.90 eV above the valence-band top and 1.89 eV below the conduction-band bottom. (−1/−2) lies 4.12 eV above the valence-band top and 1.67 eV below the conduction-band bottom.", "Counting from the valence-band top, the study from r²SCAN's energies, in the same gap, has (+2/+1) at 1.08 eV; (+1/0) at 2.64 eV; (0/−1) at 4.02 eV; (−1/−2) at 4.28 eV.", "At a charge of +2, it has 2 N at 1.34 Å and 1 B at 1.38 Å, and one B atom has moved 0.7 Å away from it. At a charge of +1, with one unpaired electron and 48% of the atoms' spin on one N, it has 1 N at 1.22 Å. At a charge of 0, it has 1 N at 1.25 Å and 2 B at 1.48 Å. At a charge of −1, with one unpaired electron and 66% of the atoms' spin on two N, it has 4 B at 1.57 Å, and one N atom has moved 2.6 Å away from it, and two N have formed a bond of 1.26 Å. At a charge of −2, it has 4 B at 1.56 Å, and one N atom has moved 3.0 Å away from it, and two N have formed a bond of 1.30 Å.", "The defect's own relaxation in HSE06 gained 0.02 eV at +4, 0.02 eV at +3, 0.01 eV at +2, 0.01 eV at +1, 0.01 eV at 0, 0.01 eV at −1 and 0.01 eV at −2.", "At a charge of +1 the defect can capture an electron from the conduction-band bottom, which frees 3.40 eV. The atoms then move, by 0.8 amu^½ Å in mass-weighted distance, and give 0.63 eV to phonons, so the emission peaks at 2.77 eV. Of that relaxation, 0.18 eV is the correction for the cell's size, mostly for the ions' polarisation beyond it. The motion and its forces are only those within the cell. By the forces that set off that motion, the phonons' mean energy is 144 meV, and so the Huang–Rhys factor is 4.4. That makes the band 0.71 eV wide at half its height in the cold, and 0.71 eV at 300 K. The two states' parabolas cross 3.0 eV up, which is the classical barrier to capture without light. Any error in HSE06's gap passes into these energies. Stiff modes rule the phonons' mean energy, so the Huang–Rhys factor is a lower bound. This hybrid's light, as it's calculated here, wasn't checked against measurement.", "The charge −1 is stable by only 0.11 eV, which is within this method's error, so it may not be stable at all. HSE06 often makes so wide a gap too narrow, by a few tenths of an eV or, in the widest, by over 2 eV, so levels may lie further from one edge or both than is given, and one just inside the true gap may be missed.", "The search can miss holes that are trapped on separate anions, and the hybrid was given a further start for them only where its notes say so, on one choice of atoms. So a state with several holes may lie lower than any here, by some tenths of an eV or more, which would move or add levels on the valence band's side."], "on DD-RSH-CAM": ["Our DFT code then relaxed the perfect cell and nine of the defect's structures in DD-RSH-CAM, on the same lattice. The perfect cell's atoms hardly moved. The valence-band top is the perfect cell's highest level, moved by DD-RSH-CAM's step from its k-point to the true top, and the gap of 6.5 eV is DD-RSH-CAM's by our DFT code. DD-RSH-CAM's share of exact exchange falls from 100% at short range to 22% at long range, which is the inverse of the crystal's electronic permittivity, and is half way between at 0.3 Å.", "At each structure's end our DFT code searched for a lower electronic state, with the net spin free. The atoms were held in that search, so it can miss a state that is lower only once they have moved. For the states that count it found none more than 0.03 eV lower.", "Last, this hybrid relaxed the defect straight from each supplied structure. At −1 and −2 that gave the state that counts, whose gain on relaxing is from there.", "With r²SCAN, VASP also relaxed the states that are stable or nearly so in a larger supercell, of 280 atoms whose images lie 13.0 Å apart, and corrected them likewise. That changed their energies by −0.14 eV at +2, −0.17 eV at +1, −0.23 eV at 0, −0.28 eV at −1 and −0.30 eV at −2. DD-RSH-CAM wasn't run in that cell, and its energies at those charges are given the same changes. Any other charge takes the change of the nearest one that was repeated.", "As the Fermi level rises through the gap, the defect's charge goes from +2 to +1, then 0, then −1, then −2. (+2/+1) lies 1.52 eV above the valence-band top and 5.03 eV below the conduction-band bottom. (+1/0) lies 2.94 eV above the valence-band top and 3.60 eV below the conduction-band bottom. (0/−1) lies 4.35 eV above the valence-band top and 2.19 eV below the conduction-band bottom. (−1/−2) lies 4.61 eV above the valence-band top and 1.93 eV below the conduction-band bottom.", "Counting from the valence-band top, the study from r²SCAN's energies, in HSE06's gap of 5.8 eV, has (+2/+1) at 1.08 eV; (+1/0) at 2.64 eV; (0/−1) at 4.02 eV; (−1/−2) at 4.28 eV. That puts (+2/+1) 4.71 eV, (+1/0) 3.15 eV, (0/−1) 1.77 eV and (−1/−2) 1.51 eV below HSE06's conduction-band bottom.", "At a charge of +2, it has 2 N at 1.34 Å and 1 B at 1.38 Å, and one B atom has moved 0.7 Å away from it. At a charge of +1, with one unpaired electron and 51% of the atoms' spin on one N, it has 1 N at 1.22 Å. At a charge of 0, it has 1 N at 1.25 Å and 2 B at 1.48 Å. At a charge of −1, with one unpaired electron and 68% of the atoms' spin on two N, it has 4 B at 1.58 Å, and one N atom has moved 2.6 Å away from it, and two N have formed a bond of 1.25 Å. At a charge of −2, it has 4 B at 1.56 Å, and one N atom has moved 3.0 Å away from it, and two N have formed a bond of 1.30 Å.", "The defect's own relaxation in DD-RSH-CAM gained 0.04 eV at +4, 0.03 eV at +3, 0.01 eV at +2, 0.02 eV at +1, 0.01 eV at 0, 0.02 eV at −1 and 0.01 eV at −2.", "At a charge of +1 the defect can capture an electron from the conduction-band bottom, which frees 3.60 eV. The atoms then move, by 0.8 amu^½ Å in mass-weighted distance, and give 0.63 eV to phonons, so the emission peaks at 2.97 eV. Of that relaxation, 0.18 eV is the correction for the cell's size, mostly for the ions' polarisation beyond it. The motion and its forces are only those within the cell. By the forces that set off that motion, the phonons' mean energy is 148 meV, and so the Huang–Rhys factor is 4.2. That makes the band 0.72 eV wide at half its height in the cold, and 0.72 eV at 300 K. The two states' parabolas cross 3.5 eV up, which is the classical barrier to capture without light. Any error in DD-RSH-CAM's gap passes into these energies. Stiff modes rule the phonons' mean energy, so the Huang–Rhys factor is a lower bound. This hybrid's light, as it's calculated here, wasn't checked against measurement.", "The search can miss holes that are trapped on separate anions, and the hybrid was given a further start for them only where its notes say so, on one choice of atoms. So a state with several holes may lie lower than any here, by some tenths of an eV or more, which would move or add levels on the valence band's side."]}, "run_times": ["HSE06 single point, with a search for lower states, in our DFT code, 2 runs (128 to 129 atoms): 134 to 215 s each on 8 vCPUs (AMD EPYC).", "HSE06 relaxation, with a search for lower states, in our DFT code, 8 runs (128 to 129 atoms): 81 to 1,562 s each on 8 vCPUs (AMD EPYC, Intel Xeon).", "HSE06 band edges of the host in our DFT code (2 atoms): 5 s on 16 vCPUs (AMD EPYC).", "DD-RSH-CAM single point, with a search for lower states, in our DFT code, 2 runs (128 to 129 atoms): 179 to 271 s each on 8 vCPUs (AMD EPYC).", "DD-RSH-CAM relaxation, with a search for lower states, in our DFT code, 8 runs (128 to 129 atoms): 178 to 1,861 s each on 8 vCPUs (AMD EPYC, Intel Xeon).", "DD-RSH-CAM band edges of the host in our DFT code (2 atoms): 8 s on 16 vCPUs (AMD EPYC).", "HSE06 relaxation, with a search for lower states, in our DFT code, 2 runs (129 atoms): 14 to 22 s each on one H100.", "DD-RSH-CAM relaxation, with a search for lower states, in our DFT code, 2 runs (129 atoms): 20 to 34 s each on one H100.", "HSE06 single point of a reference in our DFT code (4 atoms): 26 s on 8 vCPUs (AMD EPYC).", "r²SCAN single point, with a search for lower states, in our DFT code, 6 runs (128 to 129 atoms): 38 to 167 s each on 8 vCPUs (AMD EPYC, AMD EPYC 9755, Intel Xeon).", "r²SCAN single point of a reference in our DFT code (4 atoms): 4 s on 8 vCPUs (AMD EPYC).", "G₀W₀ of the host in our DFT code (2 atoms): 7 s on 16 vCPUs (AMD EPYC).", "G₀W₀ of a doped supercell in our DFT code, 3 runs (129 atoms): 69 to 80 s each on 16 vCPUs (AMD EPYC 9755, Intel Xeon)."]}